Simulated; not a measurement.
{"formula": "YPdBi", "space_group": "F-43m", "property": "point defect", "of": {"defect": "Te on Bi's site"}, "method": {"name": "HSE06 supercell at one k-point, with the atoms held where r²SCAN left them after a search in PBEsol, and corrected for its size", "program": "VASP 6.6.1, with our DFT code for the band gap and the permittivities, our DFT code for the step to the valence-band top, and pydefect 0.10.1 for the correction", "known_error": "Twenty donors' levels were 0.13 eV from measured ones on average, but the eight deeper than 0.1 eV were 0.3 off and the worst 1.2. Any check of this hybrid's levels against measurement, here or in the notes, used r²SCAN's step from the supercell's highest filled level to the valence-band top. None was repeated with the hybrid's own step, which is used here. That step is calculated in our DFT code, and is taken to be the same in VASP."}, "notes": ["Charges from +1 to −1 were calculated, in a supercell of 48 atoms whose images lie 11.6 Å apart. There, at one mean-value k-point, away from Γ, VASP relaxed eight defect structures with PBEsol, and then, with r²SCAN, the best at each charge that the defect held. A relaxation stops, often at its first step in the second functional, once it is predicted to gain under 4 meV more in the first or 8 meV in the second, and that gain is counted. One that runs out of steps may have up to 50 meV left. The size correction (after Kumagai and Oba) uses a static permittivity of 19.9, from our DFT code's perturbation theory with r²SCAN. That functional gives this crystal a direct gap of only 0.18 eV, so the permittivity is a rough one, from a coarse k-mesh that avoids the points of high symmetry.", "Only the nearest neighbours are listed, so longer bonds may be left out.", "A shallow level's depth isn't the hybrid's own, since the model takes its mass and permittivity from the study in r²SCAN.", "The remaining notes are on the crystal's structure and ground state.", "The ground state's two gaps alone don't show whether spin–orbit coupling has inverted the bands.", "Without spin–orbit coupling, the gap in r²SCAN of a compound of Pb, Bi or Po can be far wider than the real one, as it is in PbTe and Bi₂Te₃.", "With spin–orbit coupling a gap in r²SCAN is usually too narrow, unless the bands are inverted, so it needn't be nearer the real one than the gap without."], "caution": "Some of these results are doubtful; see the notes after them.", "values": {"host_band_gap_eV": 0.3, "stable_charges": null, "transition_levels": [{"charges": "+1/0", "above_valence_band_eV": 0.28, "below_conduction_band_eV": 0.02, "kind": "shallow donor"}]}, "structure": {"cell": {"a": 6.686}, "sites": [["Y", "4a", 0, 0, 0], ["Pd", "4c", 0.25, 0.25, 0.25], ["Bi", "4b", 0.5, 0.5, 0.5]], "relaxed_in": "r²SCAN", "starting_structure": "a calculated one from the Materials Project"}, "ground_state": {"method": "r²SCAN", "program": "our DFT code", "energy_above_hull_meV_per_atom": 0, "magnetic_order": "none"}, "notes_on_the_results": {"notes": ["VASP then ran HSE06 on two of the defect's structures and on the perfect cell, with the atoms held. Those are the states that were stable in r²SCAN or might become so, and the hybrid hasn't tested any other charge. The valence-band top is the perfect cell's highest level, moved by HSE06's own step from its k-point to the true top, and the gap of 0.3 eV is HSE06's by our DFT code. These values leave out spin–orbit coupling, which narrows the ground state's gap by 0.12 eV. The step from the perfect cell's highest filled level to the valence-band top is 0.69 eV, by two HSE06 runs in our DFT code on r²SCAN's structures: the perfect supercell at its one k-point, and the crystal's own cell on a k-mesh. Having only one k-point shifts that level, usually downwards through the exact exchange, and counting the step from it cancels that error.", "The level (+1/0) is shallow: no deeper state of its electron was found, and a hydrogen-like model with a calculated band mass of 0.6 free-electron masses binds it by roughly 0.021 eV.", "Counting from the valence-band top, the study from r²SCAN's energies, in the same gap, has (+1/0) shallow, about 0.021 eV from the conduction-band bottom by a hydrogen-like model.", "At a charge of +1, it has 4 Pd at 2.85 Å and 6 Y at 3.36 Å, where Bi had 4 Pd at 2.90 Å and 6 Y at 3.34 Å.", "In HSE06 some of the charge is in a band at a charge of 0, so that state is left out.", "This method can miss carriers that trap themselves on low-spin Co in its oxides, so it may miss one on Pd here, and a shallow level may in truth be deep. At a charge of −1 the extra electrons spread widely from each of the search's usual starting structures that settled in PBEsol, whose conduction band lies too low. So four distorted starting structures were relaxed again at a k-point where that band lies 0.57 eV higher. None gave a settled structure with those electrons localised in the gap. A DX centre isn't ruled out.", "These further numbers aren't settled. A state at a charge of 0 isn't counted, since some of the charge is in a band. If it is counted, then by HSE06's own states, at +1 and 0, (+1/0) lies 0.10 eV above the valence-band top. The energy of so spread an electron depends on the cell. At its one k-point, the perfect crystal's lowest empty level lies 0.02 eV above the conduction-band bottom, and the electron gains up to 0.11 eV by exchange with itself.", "This study doesn't settle the stable charges, so no value is given for them."]}, "run_times": {"this_property": ["Our DFT code, r²SCAN single point (3 atoms, 5×5×5 k-mesh): 5 s on 4 vCPUs (AMD EPYC).", "Our DFT code, HSE06 single point with band energies, 4 runs (3 atoms, 6×6×6 k-mesh): from 14 s (bands at 1 k-point) to 19 s (bands at 2 k-points) on 16 vCPUs (AMD EPYC), summing to 68 s.", "Our DFT code, r²SCAN single point with band energies (3 atoms, 6×6×6 k-mesh, bands at 4 k-points): 6 s on 4 vCPUs (AMD EPYC).", "Our DFT code, r²SCAN DFPT permittivity and Born charges with their ground state (3 atoms, 5×5×5 k-mesh): 35 s on 4 vCPUs (AMD EPYC).", "Our DFT code, r²SCAN DFPT Γ-point phonons with their ground state (3 atoms, 5×5×5 k-mesh): 47 s on 4 vCPUs (AMD EPYC).", "pydefect, finite-size charge corrections, 8 runs: 2 to 3 s each on 4 vCPUs (Intel Xeon), summing to 20 s.", "Our DFT code, HSE06 single point of the perfect supercell for the step to the valence-band top (48 atoms, 1 k-point): 16 s on 16 vCPUs (Intel Xeon).", "Our DFT code, HSE06 single point with band edges for the step to the valence-band top (3 atoms, 392 k-points): 8 s on 16 vCPUs (Intel Xeon).", "Its runs, timed or not, include those on the perfect crystal, and the semilocal search for the defect's structures."]}}